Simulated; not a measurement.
{"formula": "Er2O2S", "space_group": "P-3m1", "property": "dielectric response", "method": {"name": "r²SCAN perturbation theory, at 0 K", "program": "our DFT code", "known_error": "In our tests against measurements, in r²SCAN, electronic permittivities of main-group and closed-shell compounds were typically 4% too high (65 crystals), and static ones under 20 were 4% off (85, mostly measured at room temperature); in oxides with 4f in the core, three electronic ones were within 7% and four static ones under 30 were 1 to 22% off."}, "notes": ["The indices and the reflectance, at normal incidence, hold well below the gap and above the vibrations, and the polarisability is by Clausius and Mossotti's relation. A single permittivity is a mean over directions, and the single index and the reflectance follow from the mean electronic permittivity. The principal indices are listed lowest first, and the birefringence is their spread.", "Tensors have x along a and y in the plane of a and b, and a Born tensor is that of the atom at its site's listed position, with a row for each direction of the field.", "The listed frequencies are harmonic, at Γ and transverse, with each degenerate set given once. Stability away from Γ wasn't calculated.", "The remaining notes are on the crystal's structure and ground state.", "Er is calculated as trivalent, with its 4f electrons held in the core, so their moment and levels are left out. Its PAW file is pslibrary's, regenerated with an added f projector that was set by agreement with VASP.", "The gap in r²SCAN is usually too narrow, but the 4f levels that are left out, above all Pr's and Tb's, can really lie inside a wide gap, and make the real one narrower still."], "structure": {"cell": {"a": 3.739, "c": 6.522}, "sites": [["Er", "2d", "1/3", "2/3", 0.2836], ["O", "2d", "1/3", "2/3", 0.6289], ["S", "1a", 0, 0, 0]], "relaxed_in": "r²SCAN", "starting_structure": "a calculated one from the Materials Project"}, "values": {"static_permittivity": 12.9, "electronic_permittivity": 4.74, "ionic_permittivity": 8.12, "refractive_index": 2.18, "principal_refractive_indices": [2.168, 2.18, 2.18], "birefringence": 0.012, "reflectance_below_the_gap": 0.137, "electronic_polarisability_Å3_per_formula_unit": 10.5, "static_permittivity_tensor": [[12.6, 0, 0], [0, 12.6, 0], [0, 0, 13.4]], "electronic_permittivity_tensor": [[4.75, 0, 0], [0, 4.75, 0], [0, 0, 4.7]], "born_charges_e": [{"site": "Er", "mean": 3.74, "tensor": [[3.69, 0, 0], [0, 3.69, 0], [0, 0, 3.85]]}, {"site": "O", "mean": -2.64, "tensor": [[-2.6, 0, 0], [0, -2.6, 0], [0, 0, -2.71]]}, {"site": "S", "mean": -2.21, "tensor": [[-2.17, 0, 0], [0, -2.17, 0], [0, 0, -2.28]]}], "infrared_active_frequencies_cm-1": [206, 250, 387, 454], "permittivity_that_each_adds": [2.83, 2.33, 2.4, 0.56], "other_optical_frequencies_cm-1": [107, 193, 459, 488], "highest_polar_longitudinal_frequency_cm-1": 567}, "ground_state": {"method": "r²SCAN", "program": "our DFT code", "energy_above_hull_meV_per_atom": 0, "magnetic_order_without_4f_moments": "none"}, "notes_on_the_results": {"notes": ["Of the 8.12 that the ions add to the mean permittivity, 2.83 comes from the vibration at 206 cm⁻¹ (kinetic energy 90% S), 2.40 from that at 387 cm⁻¹ (92% O) and 2.33 from that at 250 cm⁻¹ (74% S, 14% Er and 12% O). The polar vibrations' mean frequency, weighted by what each adds and taken over inverse squares, is 258 cm⁻¹.", "The lowest optical vibration's kinetic energy is 98% Er, and the highest one's 99% O.", "The structure's symmetry forbids piezoelectricity."]}, "run_times": {"this_property": ["Our DFT code, r²SCAN DFPT Γ-point phonons, permittivity and Born charges with their ground state (5 atoms, 144 k-points, 144-point k-mesh for the field's response in a reduced basis, 400-point k-mesh for the sum of the electric susceptibility): 83 s on 4 vCPUs (AMD EPYC)."]}}